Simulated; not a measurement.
{"formula": "Cd3BeSe4", "space_group": "P-43m", "property": "effective masses", "method": {"name": "r²SCAN+rVV10 without spin–orbit coupling or phonons, as the bare bands' conductivity masses, averaged over each edge's carriers at 300 K", "program": "The DFT code and BoltzTraP2 26.3.1", "known_error": "In our tests against HSE06 with spin–orbit coupling, r²SCAN's mean masses were 8% off for the electrons of 12 semiconductors and 13% off for the holes of nine, which were mostly too light."}, "notes": ["The distance to the next band is the least at one k-point, among the states within 0.1 eV of the edge.", "Spin–orbit coupling splits a degenerate valence top, and in our tests on nine cubic crystals made the holes' density-of-states mass 1.8 times lighter.", "The remaining notes are on the crystal's structure and ground state.", "The gap in r²SCAN+rVV10 is typically 20 to 30% too narrow, by our tests."], "values": {"electron_mass_mₑ": 0.15, "electron_density_of_states_mass_mₑ": 0.14, "effective_density_of_conduction_states_at_300_K_per_cm3": 1.3e+18, "conduction_bottom_at": "Γ", "distance_to_the_next_conduction_band_eV": 1.8, "hole_mass_mₑ": 1.1, "hole_density_of_states_mass_mₑ": 5.0, "effective_density_of_valence_states_at_300_K_per_cm3": 2.8e+20, "valence_top_at": "Γ", "distance_to_the_next_valence_band_eV": 0.0}, "structure": {"cell": {"a": 5.855}, "sites": [["Cd", "3c", 0, 0.5, 0.5], ["Be", "1a", 0, 0, 0], ["Se", "4e", 0.2238, 0.2238, 0.2238]], "relaxed_in": "r²SCAN+rVV10", "starting_structure": "a calculated one from the Alexandria database"}, "ground_state": {"method": "r²SCAN+rVV10", "program": "dft", "energy_above_hull_meV_per_atom": 37, "magnetic_order": "none"}, "notes_on_the_results": {"notes": ["Three bands meet at the valence top."]}, "run_times": {"this_property": ["r²SCAN+rVV10 single point with band energies, 2 runs (8 atoms, 54 k-points): 7 s (bands at 1 k-point) and 9 s (bands at 19 k-points) on 4 vCPUs (AMD EPYC).", "r²SCAN+rVV10 single point with band energies, 5 runs (8 atoms, 54 k-points): from 9 s (bands at 98 k-points) to 15 s (bands at 320 k-points) on 16 vCPUs (AMD EPYC), summing to 62 s.", "BoltzTraP2, band interpolation and Boltzmann transport (8 atoms, 6 bands, 591 irreducible k-points): 11 s on 4 vCPUs (AMD EPYC).", "Together these used 18 vCPU-minutes."]}}